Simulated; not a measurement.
{"fragment": "CH2CO", "formula": "C2H2O", "face": "Rh(111)", "about": "Part of a network of reactions for the thermal atomic layer deposition of Rh on itself. The slab was cut from the crystal at rev-vdW-DF2's lattice (a = 3.811 Å), and is 6.6 Å thick, with its lowest 50% of atoms held. In rev-vdW-DF2's tests of this slab with Cl, CO and an adatom, a finer k-mesh than the energies' moved an energy of adsorption by up to 0.01 eV (0.6%), a wider cell (where the site was the same) by 0.04 eV (2.1%), and more held layers by 0.06 eV (3.0%), where the percentages are of those energies' mean size. The clean slab has no moment in rev-vdW-DF2, but r²SCAN+rVV10 has a magnetic state that is 3 meV an atom lower, which isn't used.", "method": "Plane-wave PAW DFT. rev-vdW-DF2 made the structures and vibrations, from starts that learned potentials proposed, and r²SCAN+rVV10, optB88-vdW and RPBE are single points on those structures. optB88-vdW is close kin to rev-vdW-DF2, so their agreement shows little, and RPBE has no dispersion, so it binds large fragments too weakly. A star marks what is adsorbed. Each fragment is alone in its cell on a clean face, where a film that grows is crowded and rough. Energies are electronic, with no zero-point energy unless they say so. The slab is Rh64, with its lowest 32 atoms held, in a cell of 1.01 nm² by 22.5 Å, with a dipole correction. Its k-mesh is 2×2 shifted for structures and 3×3 shifted for energies, which are extrapolated from a Gaussian smearing of 0.2 eV. Each energy had a search for lower electronic states. rev-vdW-DF2's also tested for a magnet, and the other methods have spin only where it found one. Free molecules and solids were relaxed in rev-vdW-DF2 too, in cells and meshes of their own, and each method has one cutoff for them and the slab. Atoms count as bonded within 1.22 times the sum of their covalent radii plus 0.1 Å, and hollows of different stacking aren't told apart. Wavenumbers are with the slab held still, so by the reduced mass the stretch of a bond to one of its atoms is too low, by up to about half where that atom is much the lighter.", "search": "The learned potential PET-MAD relaxed 48 starts, which were made by docking it at random sites. It then tried 32 changes to the lowest. Another learned potential relaxed 96 more starts. DFT relaxed 5 of the proposed structures.", "known_errors": ["Against 9 binding energies of H, O and small molecules on Ru, Rh and Ir, derived from measurements, the mean absolute error was 0.33 eV (29% of the mean size) in rev-vdW-DF2, 0.49 (43%) in r²SCAN+rVV10, 0.33 (29%) in optB88-vdW and 0.29 (25%) in RPBE. In rev-vdW-DF2, all of them were too strong. RPBE's error is mostly that of NH₃ and two alkanes, which it binds too weakly or not at all. In rev-vdW-DF2, 7 differences between them of over 0.2 eV (0.61 on average) were 25% off, and 100% had the right sign. So rev-vdW-DF2 missed our pass mark (0.2 eV and 25%, with differences under 50% off and 85% right in sign). Trends between faces are barely tested. No measured case had a halogen, a precursor or a large ligand, or was on Mo or a compound.", "A random 75 early fragments were searched again, about three times as hard and from another seed. In rev-vdW-DF2 that found a state over 0.1 eV lower (3% of a mean formation energy) in 6 of them, by at most 0.8 eV. The larger ones among them had had about 50 to 65 starts on PET-MAD, where later ones have 112."], "adsorption_energy_eV": {"reaction": "CH2CO(g) → CH2CO*", "rev-vdW-DF2": -1.78, "r²SCAN+rVV10": -2.08, "optB88-vdW": -1.71, "RPBE": -0.81, "range": "1.27 eV, 80% of their mean size (0.37 eV without RPBE)", "signs": "agree"}, "formation_energy_eV": {"reaction": "2 CH4(g) + H2O(g) → CH2CO* + 4 H2(g)", "rev-vdW-DF2": 2.08, "r²SCAN+rVV10": 2.21, "optB88-vdW": 2.07, "RPBE": 3.14, "range": "1.07 eV, 45% of their mean size (0.14 eV without RPBE)", "signs": "agree"}, "desorption": {"about": "Whole, by detailed balance with an ideal gas, assuming that every collision sticks with no barrier, on 15 sites a nm². It may react sooner. The adsorbate's atoms vibrate harmonically on a rigid slab, with imaginary modes and those under 50 cm⁻¹ raised to that, which understates the entropy of what is loosely bound.", "°C": [200, 300, 400], "rev-vdW-DF2_zero_point_change_on_adsorbing_eV": 0.07, "free_energy_of_adsorption_at_10_Pa_eV": {"rev-vdW-DF2": [-0.43, -0.16, 0.11], "r²SCAN+rVV10": [-0.73, -0.46, -0.19], "optB88-vdW": [-0.36, -0.09, 0.18], "RPBE": [0.54, 0.81, 1.08]}, "log10_rate_constant_per_s": {"rev-vdW-DF2": [-0.5, 2.7, 4.9], "r²SCAN+rVV10": [-3.7, 0.0, 2.6], "optB88-vdW": [0.2, 3.3, 5.4], "RPBE": [9.9, 11.2, 12.1], "range": [13.6, 11.2, 9.5], "range_without_RPBE": [3.9, 3.3, 2.8]}}, "in_rev-vdW-DF2": {"bonded": "C to 1 Rh; C to 3 Rh; O to 1 Rh", "bonds_to_the_slab_Å": {"C1–Rh(s)": [2.17], "C4–Rh(s)": [2.04, 2.24, 2.48], "O5–Rh(s)": [2.08]}, "own_bonds_Å": {"C1–H2": 1.1, "C1–H3": 1.1, "C1–C4": 1.44, "C4–O5": 1.29}, "bader_charge_e": -0.43, "bader_charges_e": {"C1": -0.1, "H2": 0.07, "H3": 0.05, "C4": 0.56, "O5": -1.0}, "work_function_eV": {"clean": 5.43, "with_it": 5.29}, "d_band_centre_of_the_bonded_atoms_when_clean_eV": -1.77, "largest_move_of_a_slab_atom_Å": 0.12, "wavenumbers_cm-1": "115 172 204 326 363 423 572 673 880 942 1067 1328 1393 2971 3058", "poses_and_their_eV_above_it_on_the_structures_mesh": [["C to 1 Rh; C to 3 Rh; O to 1 Rh", 0.0], ["C to 1 Rh (×2)", 0.24], ["C to 1 Rh; C to 2 Rh; O to 1 Rh", 0.24], ["C to 3 Rh; C to 1 Rh", 0.33]], "structure_Å": "C1 0.00 0.00 2.17; H2 -0.74 0.38 2.89; H3 0.30 -1.04 2.33; C4 0.97 0.93 1.67; O5 1.00 2.17 2.02; Rh(s) -0.55 0.38 0.11; Rh(s) 0.85 2.81 0.05; Rh(s) 2.19 0.41 0.12"}, "run_times": ["a search for a fragment's poses with the learned potential PET-MAD (69 atoms): 134 s on 16 vCPUs (AMD EPYC).", "relaxations with a learned potential, and not DFT (69 atoms): 17 s on one shared H100.", "rev-vdW-DF2 relaxation of a slab, 6 runs (64 to 69 atoms): 27 to 118 s each on 16 vCPUs (AMD EPYC).", "rev-vdW-DF2 single point on a slab, with a search for lower electronic states, 3 runs (64 to 69 atoms): 21 to 256 s each on 16 vCPUs (AMD EPYC).", "r²SCAN+rVV10 single point on a slab, with a search for lower electronic states, 2 runs (64 to 69 atoms): 103 to 156 s each on 16 vCPUs (AMD EPYC).", "optB88-vdW single point on a slab, with a search for lower electronic states, 2 runs (64 to 69 atoms): 43 to 50 s each on 16 vCPUs (AMD EPYC).", "RPBE single point on a slab, with a search for lower electronic states, 2 runs (64 to 69 atoms): 26 to 38 s each on 16 vCPUs (AMD EPYC).", "rev-vdW-DF2 force constants of an adsorbate by finite differences in the DFT code (69 atoms): 356 s on 16 vCPUs (AMD EPYC)."]}